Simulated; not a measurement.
{"material": "amorphous Sc₀.₆La₀.₄O₁.₅ on 4H-SiC", "family": "amorphous insulators on GaN and silicon carbide", "design": {"channel": "4H-SiC", "host": "Sc", "guest": "La", "share": 0.4, "nitrogen": 0}, "what": "one periodic stack of amorphous Sc₀.₆La₀.₄O₁.₅ and 4H-SiC(0001), with two interfaces", "formula": "La15Sc23C120H24O69Si120", "method": "Quenched from the melt with the learned potential PET-MAD, and partly relaxed in r²SCAN with the channel's inner planes held. The barriers use this stack's line-up, HSE06 edges for the channel, and dielectric-dependent PBE0 edges for the vibrating glass. The channel is two mirrored halves, whose backs are capped with hydrogen and face each other across a gap.", "check_against_measurements": {"summary": "Barriers for holes were compared with 18 photoemission values from three groups, mostly of simple oxides on GaN. A change of insulator within one group's values was 0.63 eV off, against 1.03 eV for predicting no change, but among the metal oxides alone it was hardly better than predicting no change. Barriers for electrons failed the same check (1.6 eV off, no better than no change), and oxynitrides, the interface's own dipole and the other properties are unchecked.", "properties": {"barrier for holes": {"bar": "missed, with an error in a change of 0.63 eV, where 0.5 was allowed and predicting no change gives 1.03", "least_change_taken_as_resolved": "0.65 eV"}}, "failed": {"barrier for electrons": "an error in a change of 1.63 eV, against a bar of 0.50 and 1.60 for predicting no change"}}, "known_limit": "Against 12 measured cases on GaN and SiC, ten of this method's conduction edges were within about 0.8 eV, as often high as low. MgO's was about 3 eV too low, and that of an oxide of Al and Ti 1.5 eV too high. So a change in the barrier for electrons between insulators was no better than predicting none.", "caveats": ["By our own rule, a cell is partly crystallised if its cations' strongest Bragg peak is over half a perfect crystal's. Glassy ones have 0.15 to 0.4 of it, and some lie between.", "The hybrid's gaps of these glasses can miss those of real films by about 2 eV either way. Silica's is 9.9 eV against a measured 8.9 (Afanas'ev and Stesmans, 2000), and MgO's barriers on GaN are 2.3 eV for holes and 0.1 for electrons, against a measured 1.2 and 2.8 (Supardan and colleagues, 2019)."], "quench_ps": 13.8, "partly_crystallised": false, "strongest_bragg_peak_of_the_cations": 0.253, "barriers_ev": {"electrons": 0.45, "holes": 2.03}, "r2scan_gap_at_one_k_point_ev": 1.466, "largest_force_left_ev_angstrom": 0.087, "structure_from_learned_potential": {"lattice_angstrom": [[9.228, 5.328, 0.0], [-9.228, 5.328, 0.0], [0.0, 0.0, 45.148]], "sites_fractional": [["Si", 0.0015, 0.5035, 0.6064], ["Si", 0.1713, 0.8406, 0.6068], ["Si", 0.9984, 0.9942, 0.6076], ["Si", 0.1687, 0.3394, 0.6078], ["Si", 0.3312, 0.6713, 0.6075], ["Si", 0.3372, 0.1705, 0.6088], ["Si", 0.4999, 0.5044, 0.6078], ["Si", 0.6701, 0.8311, 0.6085], ["Si", 0.5018, 0.0004, 0.6074], ["Si", 0.6698, 0.3325, 0.6066], ["Si", 0.8323, 0.6613, 0.6063], ["Si", 0.8337, 0.1645, 0.6076], ["C", 0.1667, 0.6707, 0.593], ["C", 0.3372, 0.005, 0.5932], ["C", 0.1671, 0.1678, 0.5952], ["C", 0.3337, 0.5042, 0.5934], ["C", 0.5026, 0.8335, 0.5942], ["C", 0.5022, 0.3366, 0.5943], ["C", 0.6673, 0.6663, 0.5931], ["C", 0.8343, 0.9989, 0.5937], ["C", 0.6681, 0.1654, 0.5931], ["C", 0.8343, 0.4979, 0.5922], ["C", 0.0005, 0.8313, 0.5931], ["C", 0.0002, 0.3343, 0.5938], ["Si", 0.1666, 0.6674, 0.5512], ["Si", 0.3341, 0.0012, 0.5514], ["Si", 0.1668, 0.1668, 0.5521], ["Si", 0.3334, 0.5009, 0.5515], ["Si", 0.5006, 0.8332, 0.5518], ["Si", 0.5002, 0.3339, 0.5518], ["Si", 0.6664, 0.6666, 0.5514], ["Si", 0.8333, 0.9996, 0.5516], ["Si", 0.6668, 0.1662, 0.5513], ["Si", 0.8334, 0.4995, 0.5508], ["Si", 0.0, 0.833, 0.5513], ["Si", 0.9999, 0.3333, 0.5515], ["C", 0.1667, 0.5, 0.5374], ["C", 0.3333, 0.8333, 0.5374], ["C", 0.1667, 1.0, 0.5374], ["C", 0.3333, 0.3333, 0.5374], ["C", 0.5, 0.6667, 0.5374], ["C", 0.5, 0.1667, 0.5374], ["C", 0.6667, 0.5, 0.5374], ["C", 0.8333, 0.8333, 0.5374], ["C", 0.6667, 1.0, 0.5374], ["C", 0.8333, 0.3333, 0.5374], ["C", 0.0, 0.6667, 0.5374], ["C", 0.0, 0.1667, 0.5374], ["Si", 0.1667, 0.5, 0.4954], ["Si", 0.3333, 0.8333, 0.4954], ["Si", 0.1667, 1.0, 0.4954], ["Si", 0.3333, 0.3333, 0.4954], ["Si", 0.5, 0.6667, 0.4954], ["Si", 0.5, 0.1667, 0.4954], ["Si", 0.6667, 0.5, 0.4954], ["Si", 0.8333, 0.8333, 0.4954], ["Si", 0.6667, 1.0, 0.4954], ["Si", 0.8333, 0.3333, 0.4954], ["Si", 0.0, 0.6667, 0.4954], ["Si", 0.0, 0.1667, 0.4954], ["C", 0.1667, 0.6667, 0.4815], ["C", 0.3333, 0.0, 0.4815], ["C", 0.1667, 0.1667, 0.4815], ["C", 0.3333, 0.5, 0.4815], ["C", 0.5, 0.8333, 0.4815], ["C", 0.5, 0.3333, 0.4815], ["C", 0.6667, 0.6667, 0.4815], ["C", 0.8333, 0.0, 0.4815], ["C", 0.6667, 0.1667, 0.4815], ["C", 0.8333, 0.5, 0.4815], ["C", 0.0, 0.8333, 0.4815], ["C", 0.0, 0.3333, 0.4815], ["Si", 0.1667, 0.6667, 0.4397], ["Si", 0.3333, 0.0, 0.4397], ["Si", 0.1667, 0.1667, 0.4397], ["Si", 0.3333, 0.5, 0.4397], ["Si", 0.5, 0.8333, 0.4397], ["Si", 0.5, 0.3333, 0.4397], ["Si", 0.6667, 0.6667, 0.4397], ["Si", 0.8333, 0.0, 0.4397], ["Si", 0.6667, 0.1667, 0.4397], ["Si", 0.8333, 0.5, 0.4397], ["Si", 0.0, 0.8333, 0.4397], ["Si", 0.0, 0.3333, 0.4397], ["C", 1.0, 0.5, 0.4259], ["C", 0.1667, 0.8333, 0.4259], ["C", 0.0, 0.0, 0.4259], ["C", 0.1667, 0.3333, 0.4259], ["C", 0.3333, 0.6667, 0.4259], ["C", 0.3333, 0.1667, 0.4259], ["C", 0.5, 0.5, 0.4259], ["C", 0.6667, 0.8333, 0.4259], ["C", 0.5, 1.0, 0.4259], ["C", 0.6667, 0.3333, 0.4259], ["C", 0.8333, 0.6667, 0.4259], ["C", 0.8333, 0.1667, 0.4259], ["Si", 1.0, 0.5, 0.3839], ["Si", 0.1667, 0.8333, 0.3839], ["Si", 0.0, 0.0, 0.3839], ["Si", 0.1667, 0.3333, 0.3839], ["Si", 0.3333, 0.6667, 0.3839], ["Si", 0.3333, 0.1667, 0.3839], ["Si", 0.5, 0.5, 0.3839], ["Si", 0.6667, 0.8333, 0.3839], ["Si", 0.5, 1.0, 0.3839], ["Si", 0.6667, 0.3333, 0.3839], ["Si", 0.8333, 0.6667, 0.3839], ["Si", 0.8333, 0.1667, 0.3839], ["C", 0.1667, 0.6667, 0.3699], ["C", 0.3333, 0.0, 0.3699], ["C", 0.1667, 0.1667, 0.3699], ["C", 0.3333, 0.5, 0.3699], ["C", 0.5, 0.8333, 0.3699], ["C", 0.5, 0.3333, 0.3699], ["C", 0.6667, 0.6667, 0.3699], ["C", 0.8333, 0.0, 0.3699], ["C", 0.6667, 0.1667, 0.3699], ["C", 0.8333, 0.5, 0.3699], ["C", 0.0, 0.8333, 0.3699], ["C", 0.0, 0.3333, 0.3699], ["H", 0.1667, 0.6667, 0.3462], ["H", 0.3333, 0.0, 0.3462], ["H", 0.1667, 0.1667, 0.3462], ["H", 0.3333, 0.5, 0.3462], ["H", 0.5, 0.8333, 0.3462], ["H", 0.5, 0.3333, 0.3462], ["H", 0.6667, 0.6667, 0.3462], ["H", 0.8333, 0.0, 0.3462], ["H", 0.6667, 0.1667, 0.3462], ["H", 0.8333, 0.5, 0.3462], ["H", 0.0, 0.8333, 0.3462], ["H", 0.0, 0.3333, 0.3462], ["Si", 0.0019, 0.5021, 0.0086], ["Si", 0.1688, 0.8358, 0.0005], ["Si", 0.0031, 0.9999, 0.9996], ["Si", 0.1612, 0.3282, 0.0005], ["Si", 0.3323, 0.6606, 0.9991], ["Si", 0.3347, 0.1735, 0.9999], ["Si", 0.5073, 0.5061, 0.9989], ["Si", 0.6719, 0.8407, 0.9979], ["Si", 0.4953, 0.9964, 0.9982], ["Si", 0.6655, 0.3346, 0.9998], ["Si", 0.8375, 0.6714, 0.9979], ["Si", 0.8286, 0.1713, 0.0003], ["C", 0.1698, 0.6687, 0.0145], ["C", 0.3338, 0.003, 0.0135], ["C", 0.1659, 0.166, 0.0145], ["C", 0.3333, 0.4962, 0.0132], ["C", 0.4993, 0.8314, 0.0124], ["C", 0.5031, 0.3384, 0.0141], ["C", 0.6725, 0.6728, 0.0128], ["C", 0.8369, 0.0059, 0.0131], ["C", 0.6607, 0.1656, 0.0137], ["C", 0.834, 0.5026, 0.0133], ["C", 0.0007, 0.8329, 0.0139], ["C", 0.9988, 0.3342, 0.0152], ["Si", 0.1682, 0.6678, 0.0568], ["Si", 0.3338, 0.0011, 0.0554], ["Si", 0.1667, 0.1663, 0.0559], ["Si", 0.3342, 0.4993, 0.0553], ["Si", 0.5004, 0.8331, 0.0549], ["Si", 0.5002, 0.334, 0.0556], ["Si", 0.6679, 0.6683, 0.055], ["Si", 0.8336, 0.0006, 0.0552], ["Si", 0.6644, 0.1655, 0.0555], ["Si", 0.8325, 0.5007, 0.0564], ["Si", 0.9997, 0.8336, 0.0556], ["Si", 0.9998, 0.3326, 0.057], ["C", 0.1667, 0.5, 0.0696], ["C", 0.3333, 0.8333, 0.0696], ["C", 0.1667, 1.0, 0.0696], ["C", 0.3333, 0.3333, 0.0696], ["C", 0.5, 0.6667, 0.0696], ["C", 0.5, 0.1667, 0.0696], ["C", 0.6667, 0.5, 0.0696], ["C", 0.8333, 0.8333, 0.0696], ["C", 0.6667, 1.0, 0.0696], ["C", 0.8333, 0.3333, 0.0696], ["C", 0.0, 0.6667, 0.0696], ["C", 0.0, 0.1667, 0.0696], ["Si", 0.1667, 0.5, 0.1115], ["Si", 0.3333, 0.8333, 0.1115], ["Si", 0.1667, 1.0, 0.1115], ["Si", 0.3333, 0.3333, 0.1115], ["Si", 0.5, 0.6667, 0.1115], ["Si", 0.5, 0.1667, 0.1115], ["Si", 0.6667, 0.5, 0.1115], ["Si", 0.8333, 0.8333, 0.1115], ["Si", 0.6667, 1.0, 0.1115], ["Si", 0.8333, 0.3333, 0.1115], ["Si", 0.0, 0.6667, 0.1115], ["Si", 0.0, 0.1667, 0.1115], ["C", 0.1667, 0.6667, 0.1255], ["C", 0.3333, 0.0, 0.1255], ["C", 0.1667, 0.1667, 0.1255], ["C", 0.3333, 0.5, 0.1255], ["C", 0.5, 0.8333, 0.1255], ["C", 0.5, 0.3333, 0.1255], ["C", 0.6667, 0.6667, 0.1255], ["C", 0.8333, 0.0, 0.1255], ["C", 0.6667, 0.1667, 0.1255], ["C", 0.8333, 0.5, 0.1255], ["C", 0.0, 0.8333, 0.1255], ["C", 0.0, 0.3333, 0.1255], ["Si", 0.1667, 0.6667, 0.1673], ["Si", 0.3333, 0.0, 0.1673], ["Si", 0.1667, 0.1667, 0.1673], ["Si", 0.3333, 0.5, 0.1673], ["Si", 0.5, 0.8333, 0.1673], ["Si", 0.5, 0.3333, 0.1673], ["Si", 0.6667, 0.6667, 0.1673], ["Si", 0.8333, 0.0, 0.1673], ["Si", 0.6667, 0.1667, 0.1673], ["Si", 0.8333, 0.5, 0.1673], ["Si", 0.0, 0.8333, 0.1673], ["Si", 0.0, 0.3333, 0.1673], ["C", 1.0, 0.5, 0.1811], ["C", 0.1667, 0.8333, 0.1811], ["C", 0.0, 0.0, 0.1811], ["C", 0.1667, 0.3333, 0.1811], ["C", 0.3333, 0.6667, 0.1811], ["C", 0.3333, 0.1667, 0.1811], ["C", 0.5, 0.5, 0.1811], ["C", 0.6667, 0.8333, 0.1811], ["C", 0.5, 1.0, 0.1811], ["C", 0.6667, 0.3333, 0.1811], ["C", 0.8333, 0.6667, 0.1811], ["C", 0.8333, 0.1667, 0.1811], ["Si", 1.0, 0.5, 0.2231], ["Si", 0.1667, 0.8333, 0.2231], ["Si", 0.0, 0.0, 0.2231], ["Si", 0.1667, 0.3333, 0.2231], ["Si", 0.3333, 0.6667, 0.2231], ["Si", 0.3333, 0.1667, 0.2231], ["Si", 0.5, 0.5, 0.2231], ["Si", 0.6667, 0.8333, 0.2231], ["Si", 0.5, 1.0, 0.2231], ["Si", 0.6667, 0.3333, 0.2231], ["Si", 0.8333, 0.6667, 0.2231], ["Si", 0.8333, 0.1667, 0.2231], ["C", 0.1667, 0.6667, 0.237], ["C", 0.3333, 0.0, 0.237], ["C", 0.1667, 0.1667, 0.237], ["C", 0.3333, 0.5, 0.237], ["C", 0.5, 0.8333, 0.237], ["C", 0.5, 0.3333, 0.237], ["C", 0.6667, 0.6667, 0.237], ["C", 0.8333, 0.0, 0.237], ["C", 0.6667, 0.1667, 0.237], ["C", 0.8333, 0.5, 0.237], ["C", 0.0, 0.8333, 0.237], ["C", 0.0, 0.3333, 0.237], ["H", 0.1667, 0.6667, 0.2607], ["H", 0.3333, 0.0, 0.2607], ["H", 0.1667, 0.1667, 0.2607], ["H", 0.3333, 0.5, 0.2607], ["H", 0.5, 0.8333, 0.2607], ["H", 0.5, 0.3333, 0.2607], ["H", 0.6667, 0.6667, 0.2607], ["H", 0.8333, 0.0, 0.2607], ["H", 0.6667, 0.1667, 0.2607], ["H", 0.8333, 0.5, 0.2607], ["H", 0.0, 0.8333, 0.2607], ["H", 0.0, 0.3333, 0.2607], ["O", 0.009, 0.9878, 0.9635], ["O", 0.2355, 0.9733, 0.9107], ["La", 0.5148, 0.4014, 0.8578], ["O", 0.9261, 0.3953, 0.7526], ["O", 0.5067, 0.7331, 0.8179], ["O", 0.6913, 0.7548, 0.7586], ["Sc", 0.461, 0.6987, 0.8624], ["O", 0.9517, 0.8257, 0.8397], ["Sc", 0.0437, 0.8502, 0.9347], ["O", 0.1751, 0.3564, 0.6442], ["O", 0.0027, 0.7584, 0.6956], ["O", 0.9481, 0.9135, 0.9019], ["O", 0.9443, 0.3581, 0.8545], ["Sc", 0.8513, 0.3408, 0.6673], ["O", 0.601, 0.103, 0.8378], ["O", 0.3738, 0.7531, 0.7709], ["O", 0.5016, 0.9983, 0.6437], ["Sc", 0.8382, 0.7829, 0.6715], ["O", 0.0124, 0.9039, 0.7566], ["O", 0.4403, 0.6552, 0.9082], ["O", 0.1703, 0.8254, 0.9649], ["O", 0.8095, 0.9547, 0.8126], ["O", 0.6743, 0.3515, 0.9639], ["Sc", 0.8741, 0.9742, 0.7418], ["La", 0.6036, 0.9529, 0.7908], ["O", 0.1673, 0.5467, 0.699], ["O", 0.3282, 0.4803, 0.8543], ["O", 0.1523, 0.528, 0.8061], ["O", 0.688, 0.8587, 0.9621], ["O", 0.3076, 0.4849, 0.751], ["Sc", 0.8174, 0.4842, 0.9311], ["O", 0.6511, 0.2404, 0.7739], ["Sc", 0.7534, 0.2018, 0.8702], ["La", 0.3171, 0.4198, 0.9327], ["Sc", 0.0696, 0.3767, 0.7292], ["O", 0.4808, 0.9869, 0.962], ["O", 0.121, 0.2598, 0.9002], ["Sc", 0.3737, 0.0332, 0.6724], ["O", 0.189, 0.8577, 0.6432], ["La", 0.3096, 0.7817, 0.9256], ["Sc", 0.5146, 0.3172, 0.7792], ["O", 0.7872, 0.0501, 0.8855], ["O", 0.258, 0.098, 0.7056], ["O", 0.3288, 0.1327, 0.8506], ["Sc", 0.7309, 0.2291, 0.7309], ["O", 0.9062, 0.2483, 0.7007], ["Sc", 0.339, 0.5348, 0.6698], ["Sc", 0.858, 0.9417, 0.8588], ["Sc", 0.1637, 0.7087, 0.7885], ["O", 0.9889, 0.973, 0.6438], ["Sc", 0.2909, 0.2712, 0.7356], ["O", 0.8236, 0.6442, 0.642], ["O", 0.3886, 0.2842, 0.9014], ["O", 0.3737, 0.8282, 0.8727], ["La", 0.8723, 0.3863, 0.8037], ["O", 0.8486, 0.6693, 0.9611], ["O", 0.3094, 0.6385, 0.9637], ["O", 0.3134, 0.6751, 0.6439], ["O", 0.3464, 0.1743, 0.6455], ["La", 0.7347, 0.7009, 0.8071], ["O", 0.1336, 0.7228, 0.7455], ["O", 0.5215, 0.5224, 0.9629], ["O", 0.9354, 0.6191, 0.7919], ["O", 0.8266, 0.1949, 0.9654], ["O", 0.254, 0.8914, 0.8124], ["Sc", 0.3508, 0.5634, 0.7946], ["O", 0.0023, 0.5109, 0.6435], ["La", 0.8703, 0.5995, 0.7363], ["O", 0.1301, 0.308, 0.9652], ["O", 0.7405, 0.4686, 0.8383], ["La", 0.6753, 0.7168, 0.9224], ["La", 0.5649, 0.3899, 0.6798], ["O", 0.0195, 0.6481, 0.9157], ["Sc", 0.3886, 0.9832, 0.8461], ["O", 0.4895, 0.5107, 0.6442], ["La", 0.6438, 0.9604, 0.6813], ["Sc", 0.5427, 0.6073, 0.7308], ["Sc", 0.1949, 0.1094, 0.8856], ["La", 0.1219, 0.0205, 0.806], ["O", 0.6822, 0.3301, 0.6428], ["O", 0.6952, 0.6283, 0.7015], ["O", 0.8331, 0.163, 0.6443], ["Sc", 0.1176, 0.3322, 0.859], ["O", 0.0722, 0.1886, 0.7369], ["O", 0.4726, 0.7105, 0.7033], ["O", 0.5684, 0.1335, 0.6979], ["O", 0.3419, 0.1965, 0.9644], ["O", 0.7272, 0.5464, 0.9013], ["La", 0.0833, 0.1594, 0.6768], ["Sc", 0.3096, 0.7093, 0.7275], ["O", 0.2959, 0.8523, 0.6988], ["O", 0.6827, 0.8277, 0.6449], ["Sc", 0.1371, 0.691, 0.6699], ["O", 0.6695, 0.7348, 0.8654], ["O", 0.3102, 0.1777, 0.7741], ["Sc", 0.1493, 0.9017, 0.7241], ["O", 0.7278, 0.2919, 0.9061], ["O", 0.5042, 0.4696, 0.8048], ["O", 0.332, 0.3829, 0.6968], ["O", 0.5288, 0.4059, 0.7403], ["La", 0.49, 0.1716, 0.9311], ["O", 0.7827, 0.4141, 0.7026], ["La", 0.93, 0.6369, 0.8662], ["O", 0.7229, 0.0404, 0.745], ["O", 0.0707, 0.1305, 0.8484], ["O", 0.8619, 0.9504, 0.699], ["La", 0.9194, 0.1125, 0.9321]]}, "structure_after_r2scan": {"lattice_angstrom": [[9.228, 5.328, 0.0], [-9.228, 5.328, 0.0], [0.0, 0.0, 45.148]], "sites_fractional": [["Si", 0.9999, 0.5014, 0.6062], ["Si", 0.17, 0.8385, 0.6065], ["Si", 0.9974, 0.993, 0.6073], ["Si", 0.1674, 0.3371, 0.6075], ["Si", 0.3301, 0.6692, 0.6072], ["Si", 0.3364, 0.1685, 0.6084], ["Si", 0.4992, 0.5026, 0.6075], ["Si", 0.669, 0.83, 0.6081], ["Si", 0.5009, 0.9987, 0.607], ["Si", 0.6691, 0.3315, 0.6063], ["Si", 0.8318, 0.6606, 0.6059], ["Si", 0.8326, 0.1631, 0.6073], ["C", 0.1657, 0.6689, 0.5929], ["C", 0.3362, 0.0031, 0.593], ["C", 0.1664, 0.1663, 0.595], ["C", 0.3328, 0.5024, 0.5933], ["C", 0.5014, 0.832, 0.594], ["C", 0.5014, 0.3352, 0.5941], ["C", 0.6666, 0.6651, 0.5929], ["C", 0.8335, 0.9979, 0.5934], ["C", 0.6671, 0.1642, 0.5929], ["C", 0.8335, 0.497, 0.592], ["C", 0.0001, 0.8306, 0.5928], ["C", 0.9994, 0.3329, 0.5936], ["Si", 0.1663, 0.667, 0.5512], ["Si", 0.334, 0.0008, 0.5514], ["Si", 0.1665, 0.1664, 0.5521], ["Si", 0.3333, 0.5006, 0.5515], ["Si", 0.5004, 0.8328, 0.5517], ["Si", 0.5002, 0.3336, 0.5517], ["Si", 0.6663, 0.6664, 0.5513], ["Si", 0.8331, 0.9994, 0.5516], ["Si", 0.6667, 0.1659, 0.5513], ["Si", 0.8333, 0.4993, 0.5508], ["Si", 1.0, 0.8327, 0.5512], ["Si", 0.9996, 0.333, 0.5515], ["C", 0.1667, 0.5, 0.5374], ["C", 0.3333, 0.8333, 0.5374], ["C", 0.1667, 1.0, 0.5374], ["C", 0.3333, 0.3333, 0.5374], ["C", 0.5, 0.6667, 0.5374], ["C", 0.5, 0.1667, 0.5374], ["C", 0.6667, 0.5, 0.5374], ["C", 0.8333, 0.8333, 0.5374], ["C", 0.6667, 1.0, 0.5374], ["C", 0.8333, 0.3333, 0.5374], ["C", 0.0, 0.6667, 0.5374], ["C", 0.0, 0.1667, 0.5374], ["Si", 0.1667, 0.5, 0.4954], ["Si", 0.3333, 0.8333, 0.4954], ["Si", 0.1667, 1.0, 0.4954], ["Si", 0.3333, 0.3333, 0.4954], ["Si", 0.5, 0.6667, 0.4954], ["Si", 0.5, 0.1667, 0.4954], ["Si", 0.6667, 0.5, 0.4954], ["Si", 0.8333, 0.8333, 0.4954], ["Si", 0.6667, 1.0, 0.4954], ["Si", 0.8333, 0.3333, 0.4954], ["Si", 0.0, 0.6667, 0.4954], ["Si", 0.0, 0.1667, 0.4954], ["C", 0.1667, 0.6667, 0.4815], ["C", 0.3333, 0.0, 0.4815], ["C", 0.1667, 0.1667, 0.4815], ["C", 0.3333, 0.5, 0.4815], ["C", 0.5, 0.8333, 0.4815], ["C", 0.5, 0.3333, 0.4815], ["C", 0.6667, 0.6667, 0.4815], ["C", 0.8333, 0.0, 0.4815], ["C", 0.6667, 0.1667, 0.4815], ["C", 0.8333, 0.5, 0.4815], ["C", 0.0, 0.8333, 0.4815], ["C", 0.0, 0.3333, 0.4815], ["Si", 0.1667, 0.6667, 0.4397], ["Si", 0.3333, 0.0, 0.4397], ["Si", 0.1667, 0.1667, 0.4397], ["Si", 0.3333, 0.5, 0.4397], ["Si", 0.5, 0.8333, 0.4397], ["Si", 0.5, 0.3333, 0.4397], ["Si", 0.6667, 0.6667, 0.4397], ["Si", 0.8333, 0.0, 0.4397], ["Si", 0.6667, 0.1667, 0.4397], ["Si", 0.8333, 0.5, 0.4397], ["Si", 0.0, 0.8333, 0.4397], ["Si", 0.0, 0.3333, 0.4397], ["C", 1.0, 0.5, 0.4259], ["C", 0.1667, 0.8333, 0.4259], ["C", 0.0, 0.0, 0.4259], ["C", 0.1667, 0.3333, 0.4259], ["C", 0.3333, 0.6667, 0.4259], ["C", 0.3333, 0.1667, 0.4259], ["C", 0.5, 0.5, 0.4259], ["C", 0.6667, 0.8333, 0.4259], ["C", 0.5, 1.0, 0.4259], ["C", 0.6667, 0.3333, 0.4259], ["C", 0.8333, 0.6667, 0.4259], ["C", 0.8333, 0.1667, 0.4259], ["Si", 1.0, 0.5, 0.3839], ["Si", 0.1667, 0.8333, 0.3839], ["Si", 0.0, 0.0, 0.3839], ["Si", 0.1667, 0.3333, 0.3839], ["Si", 0.3333, 0.6667, 0.3839], ["Si", 0.3333, 0.1667, 0.3839], ["Si", 0.5, 0.5, 0.3839], ["Si", 0.6667, 0.8333, 0.3839], ["Si", 0.5, 1.0, 0.3839], ["Si", 0.6667, 0.3333, 0.3839], ["Si", 0.8333, 0.6667, 0.3839], ["Si", 0.8333, 0.1667, 0.3839], ["C", 0.1667, 0.6667, 0.3699], ["C", 0.3333, 0.0, 0.3699], ["C", 0.1667, 0.1667, 0.3699], ["C", 0.3333, 0.5, 0.3699], ["C", 0.5, 0.8333, 0.3699], ["C", 0.5, 0.3333, 0.3699], ["C", 0.6667, 0.6667, 0.3699], ["C", 0.8333, 0.0, 0.3699], ["C", 0.6667, 0.1667, 0.3699], ["C", 0.8333, 0.5, 0.3699], ["C", 0.0, 0.8333, 0.3699], ["C", 0.0, 0.3333, 0.3699], ["H", 0.1667, 0.6667, 0.3462], ["H", 0.3333, 0.0, 0.3462], ["H", 0.1667, 0.1667, 0.3462], ["H", 0.3333, 0.5, 0.3462], ["H", 0.5, 0.8333, 0.3462], ["H", 0.5, 0.3333, 0.3462], ["H", 0.6667, 0.6667, 0.3462], ["H", 0.8333, 0.0, 0.3462], ["H", 0.6667, 0.1667, 0.3462], ["H", 0.8333, 0.5, 0.3462], ["H", 0.0, 0.8333, 0.3462], ["H", 0.0, 0.3333, 0.3462], ["Si", 0.0011, 0.501, 0.0085], ["Si", 0.1675, 0.8346, 0.0003], ["Si", 0.0022, 0.9985, 0.9995], ["Si", 0.159, 0.3266, 0.0006], ["Si", 0.3305, 0.6588, 0.999], ["Si", 0.3329, 0.1726, 0.9998], ["Si", 0.5057, 0.5048, 0.9987], ["Si", 0.6709, 0.8399, 0.9977], ["Si", 0.4938, 0.9946, 0.9978], ["Si", 0.6638, 0.3328, 0.9998], ["Si", 0.8358, 0.6696, 0.9977], ["Si", 0.8279, 0.1713, 0.0], ["C", 0.1689, 0.6679, 0.0144], ["C", 0.3327, 0.0022, 0.0132], ["C", 0.1646, 0.1648, 0.0145], ["C", 0.332, 0.495, 0.0131], ["C", 0.4983, 0.8303, 0.0121], ["C", 0.5018, 0.3374, 0.014], ["C", 0.671, 0.6717, 0.0125], ["C", 0.8361, 0.0051, 0.0128], ["C", 0.6597, 0.164, 0.0135], ["C", 0.8328, 0.5012, 0.0131], ["C", 0.9996, 0.8316, 0.0137], ["C", 0.9975, 0.3334, 0.0153], ["Si", 0.1679, 0.6674, 0.0567], ["Si", 0.3335, 0.001, 0.0552], ["Si", 0.1665, 0.166, 0.0558], ["Si", 0.3338, 0.4988, 0.0552], ["Si", 0.5001, 0.8326, 0.0547], ["Si", 0.4999, 0.3336, 0.0555], ["Si", 0.6678, 0.6682, 0.0548], ["Si", 0.8336, 0.0006, 0.055], ["Si", 0.6639, 0.1649, 0.0553], ["Si", 0.8325, 0.5003, 0.0564], ["Si", 0.9994, 0.8333, 0.0555], ["Si", 0.9997, 0.3326, 0.057], ["C", 0.1667, 0.5, 0.0696], ["C", 0.3333, 0.8333, 0.0696], ["C", 0.1667, 1.0, 0.0696], ["C", 0.3333, 0.3333, 0.0696], ["C", 0.5, 0.6667, 0.0696], ["C", 0.5, 0.1667, 0.0696], ["C", 0.6667, 0.5, 0.0696], ["C", 0.8333, 0.8333, 0.0696], ["C", 0.6667, 1.0, 0.0696], ["C", 0.8333, 0.3333, 0.0696], ["C", 0.0, 0.6667, 0.0696], ["C", 0.0, 0.1667, 0.0696], ["Si", 0.1667, 0.5, 0.1115], ["Si", 0.3333, 0.8333, 0.1115], ["Si", 0.1667, 1.0, 0.1115], ["Si", 0.3333, 0.3333, 0.1115], ["Si", 0.5, 0.6667, 0.1115], ["Si", 0.5, 0.1667, 0.1115], ["Si", 0.6667, 0.5, 0.1115], ["Si", 0.8333, 0.8333, 0.1115], ["Si", 0.6667, 1.0, 0.1115], ["Si", 0.8333, 0.3333, 0.1115], ["Si", 0.0, 0.6667, 0.1115], ["Si", 0.0, 0.1667, 0.1115], ["C", 0.1667, 0.6667, 0.1255], ["C", 0.3333, 0.0, 0.1255], ["C", 0.1667, 0.1667, 0.1255], ["C", 0.3333, 0.5, 0.1255], ["C", 0.5, 0.8333, 0.1255], ["C", 0.5, 0.3333, 0.1255], ["C", 0.6667, 0.6667, 0.1255], ["C", 0.8333, 0.0, 0.1255], ["C", 0.6667, 0.1667, 0.1255], ["C", 0.8333, 0.5, 0.1255], ["C", 0.0, 0.8333, 0.1255], ["C", 0.0, 0.3333, 0.1255], ["Si", 0.1667, 0.6667, 0.1673], ["Si", 0.3333, 0.0, 0.1673], ["Si", 0.1667, 0.1667, 0.1673], ["Si", 0.3333, 0.5, 0.1673], ["Si", 0.5, 0.8333, 0.1673], ["Si", 0.5, 0.3333, 0.1673], ["Si", 0.6667, 0.6667, 0.1673], ["Si", 0.8333, 0.0, 0.1673], ["Si", 0.6667, 0.1667, 0.1673], ["Si", 0.8333, 0.5, 0.1673], ["Si", 0.0, 0.8333, 0.1673], ["Si", 0.0, 0.3333, 0.1673], ["C", 1.0, 0.5, 0.1811], ["C", 0.1667, 0.8333, 0.1811], ["C", 0.0, 0.0, 0.1811], ["C", 0.1667, 0.3333, 0.1811], ["C", 0.3333, 0.6667, 0.1811], ["C", 0.3333, 0.1667, 0.1811], ["C", 0.5, 0.5, 0.1811], ["C", 0.6667, 0.8333, 0.1811], ["C", 0.5, 1.0, 0.1811], ["C", 0.6667, 0.3333, 0.1811], ["C", 0.8333, 0.6667, 0.1811], ["C", 0.8333, 0.1667, 0.1811], ["Si", 1.0, 0.5, 0.2231], ["Si", 0.1667, 0.8333, 0.2231], ["Si", 0.0, 0.0, 0.2231], ["Si", 0.1667, 0.3333, 0.2231], ["Si", 0.3333, 0.6667, 0.2231], ["Si", 0.3333, 0.1667, 0.2231], ["Si", 0.5, 0.5, 0.2231], ["Si", 0.6667, 0.8333, 0.2231], ["Si", 0.5, 1.0, 0.2231], ["Si", 0.6667, 0.3333, 0.2231], ["Si", 0.8333, 0.6667, 0.2231], ["Si", 0.8333, 0.1667, 0.2231], ["C", 0.1667, 0.6667, 0.237], ["C", 0.3333, 0.0, 0.237], ["C", 0.1667, 0.1667, 0.237], ["C", 0.3333, 0.5, 0.237], ["C", 0.5, 0.8333, 0.237], ["C", 0.5, 0.3333, 0.237], ["C", 0.6667, 0.6667, 0.237], ["C", 0.8333, 0.0, 0.237], ["C", 0.6667, 0.1667, 0.237], ["C", 0.8333, 0.5, 0.237], ["C", 0.0, 0.8333, 0.237], ["C", 0.0, 0.3333, 0.237], ["H", 0.1667, 0.6667, 0.2607], ["H", 0.3333, 0.0, 0.2607], ["H", 0.1667, 0.1667, 0.2607], ["H", 0.3333, 0.5, 0.2607], ["H", 0.5, 0.8333, 0.2607], ["H", 0.5, 0.3333, 0.2607], ["H", 0.6667, 0.6667, 0.2607], ["H", 0.8333, 0.0, 0.2607], ["H", 0.6667, 0.1667, 0.2607], ["H", 0.8333, 0.5, 0.2607], ["H", 0.0, 0.8333, 0.2607], ["H", 0.0, 0.3333, 0.2607], ["O", 0.0075, 0.985, 0.9631], ["O", 0.2313, 0.9665, 0.9097], ["La", 0.5071, 0.3965, 0.8577], ["O", 0.9187, 0.3882, 0.7525], ["O", 0.5003, 0.7275, 0.8176], ["O", 0.6927, 0.7441, 0.7577], ["Sc", 0.454, 0.6909, 0.862], ["O", 0.9494, 0.8232, 0.8395], ["Sc", 0.0392, 0.8452, 0.9349], ["O", 0.1728, 0.3521, 0.644], ["O", 0.0002, 0.7558, 0.6953], ["O", 0.9429, 0.9049, 0.9016], ["O", 0.9335, 0.3433, 0.8536], ["Sc", 0.8485, 0.3367, 0.6672], ["O", 0.5904, 0.0924, 0.8379], ["O", 0.3681, 0.7469, 0.7707], ["O", 0.4996, 0.9947, 0.6434], ["Sc", 0.8349, 0.7792, 0.6711], ["O", 0.011, 0.9005, 0.7562], ["O", 0.4341, 0.6442, 0.9074], ["O", 0.1673, 0.8217, 0.9646], ["O", 0.8016, 0.9494, 0.8127], ["O", 0.6694, 0.3474, 0.9637], ["Sc", 0.8718, 0.971, 0.7417], ["La", 0.5945, 0.9486, 0.7909], ["O", 0.1627, 0.5398, 0.6985], ["O", 0.3207, 0.4728, 0.8527], ["O", 0.144, 0.5202, 0.805], ["O", 0.6888, 0.859, 0.9618], ["O", 0.3013, 0.4803, 0.7504], ["Sc", 0.8127, 0.4782, 0.9315], ["O", 0.6446, 0.2322, 0.774], ["Sc", 0.7437, 0.1906, 0.8704], ["La", 0.312, 0.4131, 0.9334], ["Sc", 0.0639, 0.3718, 0.7293], ["O", 0.4777, 0.9835, 0.9614], ["O", 0.1141, 0.2549, 0.9003], ["Sc", 0.3683, 0.0263, 0.6718], ["O", 0.1867, 0.853, 0.643], ["La", 0.3024, 0.7739, 0.9256], ["Sc", 0.5088, 0.3111, 0.7793], ["O", 0.778, 0.0393, 0.886], ["O", 0.2539, 0.0931, 0.7052], ["O", 0.3205, 0.1268, 0.8499], ["Sc", 0.725, 0.223, 0.7311], ["O", 0.9015, 0.2424, 0.7007], ["Sc", 0.337, 0.5303, 0.6693], ["Sc", 0.8519, 0.9362, 0.8585], ["Sc", 0.1567, 0.7021, 0.7881], ["O", 0.9877, 0.9715, 0.6435], ["Sc", 0.2863, 0.266, 0.7355], ["O", 0.8259, 0.645, 0.6415], ["O", 0.3813, 0.2766, 0.901], ["O", 0.3652, 0.8177, 0.8727], ["La", 0.8655, 0.382, 0.8035], ["O", 0.8469, 0.6661, 0.9608], ["O", 0.3062, 0.6342, 0.9634], ["O", 0.3113, 0.6708, 0.6436], ["O", 0.3453, 0.1705, 0.6451], ["La", 0.7275, 0.6954, 0.8071], ["O", 0.1289, 0.715, 0.745], ["O", 0.5194, 0.5209, 0.9625], ["O", 0.9275, 0.6139, 0.791], ["O", 0.8272, 0.1976, 0.965], ["O", 0.2496, 0.8851, 0.8122], ["Sc", 0.3443, 0.5571, 0.7943], ["O", 0.9995, 0.5067, 0.6432], ["La", 0.8641, 0.5974, 0.7359], ["O", 0.1253, 0.3049, 0.9653], ["O", 0.732, 0.463, 0.8378], ["La", 0.67, 0.713, 0.9227], ["La", 0.5595, 0.3817, 0.6795], ["O", 0.0151, 0.6401, 0.9154], ["Sc", 0.3781, 0.9746, 0.8468], ["O", 0.4881, 0.507, 0.6439], ["La", 0.6408, 0.9568, 0.681], ["Sc", 0.5397, 0.6015, 0.7302], ["Sc", 0.1898, 0.1036, 0.8854], ["La", 0.1184, 0.0143, 0.8059], ["O", 0.6815, 0.3283, 0.6425], ["O", 0.6889, 0.6219, 0.7004], ["O", 0.8321, 0.1611, 0.644], ["Sc", 0.1098, 0.3242, 0.8592], ["O", 0.0676, 0.1839, 0.7369], ["O", 0.4695, 0.7057, 0.7029], ["O", 0.5648, 0.1304, 0.6974], ["O", 0.3371, 0.1951, 0.9642], ["O", 0.7196, 0.5402, 0.9021], ["La", 0.0801, 0.1558, 0.6766], ["Sc", 0.305, 0.7009, 0.7272], ["O", 0.2934, 0.8466, 0.6987], ["O", 0.6802, 0.8258, 0.6445], ["Sc", 0.1343, 0.6859, 0.6695], ["O", 0.6644, 0.7252, 0.8642], ["O", 0.3055, 0.1719, 0.7737], ["Sc", 0.1476, 0.8966, 0.7241], ["O", 0.7194, 0.286, 0.9055], ["O", 0.4971, 0.465, 0.8039], ["O", 0.331, 0.3796, 0.6968], ["O", 0.5256, 0.3995, 0.7403], ["La", 0.4854, 0.1689, 0.9317], ["O", 0.7796, 0.4097, 0.7025], ["La", 0.9185, 0.6335, 0.867], ["O", 0.7161, 0.0322, 0.7448], ["O", 0.0637, 0.1244, 0.8481], ["O", 0.8585, 0.9458, 0.6991], ["La", 0.9135, 0.1055, 0.9328]]}, "definitions": "The barrier for holes is the channel's valence edge less the insulator's, and that for electrons is the insulator's conduction edge less the channel's. By our own rule, the glass's valence edge passes over one filled level for every 20 anions, which in oxides usually puts it 0.2 to 0.7 eV under the highest, and with nitrogen can put it further. Its conduction edge passes over up to as many empty levels that are spread over fewer than ten atoms.", "run_times": ["r²SCAN and HSE06 on the channel's crystal (8 atoms): 8 s on 16 vCPUs (Intel Xeon).", "melt, quench and vibrations of the glass with PET-MAD, 6 runs (100 atoms): 1,692 to 2,012 s each on 4 vCPUs (AMD EPYC).", "r²SCAN relaxation of the glass in the DFT code, 6 runs (100 atoms): 200 to 399 s each on 16 vCPUs (AMD EPYC, Intel Xeon).", "levels of the glass in the DFT code, once with HSE06 and twice with dielectric-dependent PBE0, 6 runs (100 atoms): 235 to 506 s each on 16 vCPUs (AMD EPYC, Intel Xeon).", "melt and quench of the insulator on the channel with PET-MAD, 10 runs (275 atoms): 928 to 2,354 s each on 16 vCPUs (AMD EPYC, Intel Xeon).", "r²SCAN relaxation of the stack in the DFT code, 10 runs (371 atoms): 235 to 701 s each on 16 vCPUs (AMD EPYC, Intel Xeon)."]}